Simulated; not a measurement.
{"series": "Capture at the levels of Ti_Si in orthorhombic Si₂N₂O", "what_changes": "the charge", "about": "These values are gathered from the members' own records, and the series may have further members that aren't given here. A pair of members is compared in the methods that have both. The methods disagree on it if two put it in opposite orders, each by more than any stated margin, and it's otherwise too close to tell if one is within that margin. Signs are counted likewise. A percentage is null where the mean size is within the margin. Agreement between methods doesn't show that they're right.", "quantities": [{"quantity": "the level above the valence band, in eV", "methods_and_checks": ["DFT, in supercells of 120 to 224 sites, with the screened hybrid HSE06, r²SCAN with 1/ε∞ of exact exchange (DD-r²SCAN), the middle-range hybrid HISS and plain r²SCAN. Each has its own band edges and its own curves, along the line between the two charges' minima. A small v is a vacancy. HSE06's levels passed their lab check, missing 55 measured ones, mostly in Si, Ge and GaN, by 0.13 eV on average (10% of the gap), while HISS's and r²SCAN's failed it. HSE06's differences within a host missed by 0.14 eV, nearly their own mean size, its only three in oxides were about 0.4 eV too shallow, and no gate oxide or silicon nitride was checked."], "members": [{"member": "(0/-1)", "HSE06": 4.3, "DD-r²SCAN": 4.95, "HISS": 4.51, "r²SCAN": 3.92}, {"member": "(-1/-2)", "note": "-2 is never the stable charge. It's outside the gap in r²SCAN.", "HSE06": 6.48, "DD-r²SCAN": 7.28, "HISS": 6.95, "r²SCAN": 5.85}], "agreement": {"margin": 0.03, "all methods": {"on_each_member's_sign": {"disagree": 0}, "on_each_pair's_order": {"disagree": 0}}, "DD-r²SCAN against HSE06": {"on_each_member's_sign": {"disagree": 0}, "on_each_pair's_order": {"disagree": 0}, "mean_difference": 0.725, "mean_absolute_difference_as_percent_of_the_mean_size": 13.5, "mean_absolute_difference_in_changes_between_members_as_percent_of_their_mean_size": 6.9}, "HISS against HSE06": {"on_each_member's_sign": {"disagree": 0}, "on_each_pair's_order": {"disagree": 0}, "mean_difference": 0.34, "mean_absolute_difference_as_percent_of_the_mean_size": 6.3, "mean_absolute_difference_in_changes_between_members_as_percent_of_their_mean_size": 11.9}, "r²SCAN against HSE06": {"on_each_member's_sign": {"disagree": 0}, "on_each_pair's_order": {"disagree": 0}, "mean_difference": -0.505, "mean_absolute_difference_as_percent_of_the_mean_size": 9.4, "mean_absolute_difference_in_changes_between_members_as_percent_of_their_mean_size": 11.5}}}, {"quantity": "the mean of the two charges' relaxation energies, in eV", "methods_and_checks": ["DFT, in supercells of 120 to 224 sites, with the screened hybrid HSE06, r²SCAN with 1/ε∞ of exact exchange (DD-r²SCAN), the middle-range hybrid HISS and plain r²SCAN. Each has its own band edges and its own curves, along the line between the two charges' minima. A small v is a vacancy. These missed their lab check: 20 in HSE06, mostly in GaN, were too large by 0.17 eV on average (53% of their mean), as an offset and not a factor, though changes within a host were good to 28%."], "members": [{"member": "(0/-1)", "HSE06": 0.97, "DD-r²SCAN": 1.04, "HISS": 1.05, "r²SCAN": 0.9}, {"member": "(-1/-2)", "note": "-2 is never the stable charge. r²SCAN's rests on an extended curve.", "HSE06": 0.86, "DD-r²SCAN": 0.96, "HISS": 0.96, "r²SCAN": 0.79}], "agreement": {"margin": 0.03, "all methods": {"on_each_member's_sign": {"disagree": 0}, "on_each_pair's_order": {"disagree": 0}}, "DD-r²SCAN against HSE06": {"on_each_member's_sign": {"disagree": 0}, "on_each_pair's_order": {"disagree": 0}, "mean_difference": 0.085, "mean_absolute_difference_as_percent_of_the_mean_size": 9.3, "mean_absolute_difference_in_changes_between_members_as_percent_of_their_mean_size": 27.3}, "HISS against HSE06": {"on_each_member's_sign": {"disagree": 0}, "on_each_pair's_order": {"disagree": 0}, "mean_difference": 0.09, "mean_absolute_difference_as_percent_of_the_mean_size": 9.8, "mean_absolute_difference_in_changes_between_members_as_percent_of_their_mean_size": 18.2}, "r²SCAN against HSE06": {"on_each_member's_sign": {"disagree": 0}, "on_each_pair's_order": {"disagree": 0}, "mean_difference": -0.07, "mean_absolute_difference_as_percent_of_the_mean_size": 7.7, "mean_absolute_difference_in_changes_between_members_as_percent_of_their_mean_size": 0.0}}}, {"quantity": "the classical barrier to capturing an electron, in eV, where the level is in the gap and the curves give one under 2.5", "methods_and_checks": ["DFT, in supercells of 120 to 224 sites, with the screened hybrid HSE06, r²SCAN with 1/ε∞ of exact exchange (DD-r²SCAN), the middle-range hybrid HISS and plain r²SCAN. Each has its own band edges and its own curves, along the line between the two charges' minima. A small v is a vacancy. These missed their lab check: half of 16 in HSE06 were 0.12 to 2.3 eV where the measured activation energy is under 0.09, so a high one doesn't show that the real capture is slow."], "members": [{"member": "(0/-1)"}, {"member": "(-1/-2)", "note": "-2 is never the stable charge.", "DD-r²SCAN": 0.01, "HISS": 0.06}]}]}